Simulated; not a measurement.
{"formula": "BaGeTeO6", "space_group": "P312", "property": "point defect", "of": {"defect": "Cr on Te's site"}, "method": {"name": "HSE06 supercell at one k-point, with the atoms held where r²SCAN left them after a search in PBEsol, and corrected for its size", "program": "VASP 6.6.1, with our DFT code for the band gap and the permittivities, and pydefect 0.10.1 for the correction", "known_error": "Twelve levels of V to Ni in five semiconductors, none an oxide or halide, lay 0.2 eV too near the valence band on average and up to 0.75."}, "notes": ["Charges from +2 to −4 were calculated, in a supercell of 72 atoms whose images lie 10.2 Å apart. There, at one mean-value k-point, away from Γ, VASP relaxed 35 defect structures with PBEsol, and then, with r²SCAN, the best at each charge that the defect held. A relaxation stops, often at its first step in the second functional, once it is predicted to gain under 4 meV more in the first or 8 meV in the second, and that gain is counted. One that runs out of steps may have up to 50 meV left. The size correction (after Kumagai and Oba) uses a static permittivity of 7.8 to 10.6 by axis.", "VASP then ran HSE06 on seven of the defect's structures and on the perfect cell, with the atoms held. Those are the states that were stable in r²SCAN or might become so, with any other spin that lay lowest in PBEsol but that neither of the two could hold, and the hybrid hasn't tested any other charge. The valence-band top is the perfect cell's highest level, moved by r²SCAN's step from its k-point to the true top, and the gap of 5.0 eV is HSE06's by our DFT code. These values leave out spin–orbit coupling, which hardly changes the ground state's gap.", "An electron that might trap itself beside it wasn't sought. This Cr has no valence electron left to give once the defect's charge is 0, so at +2 the further holes are on the host's atoms. Only the nearest neighbours are listed, so longer bonds may be left out.", "The remaining notes are on the crystal's structure and ground state.", "The gap in r²SCAN is typically 20 to 30% too narrow, by our tests."], "caution": "Some of these results are doubtful; see the notes after them.", "values": {"host_band_gap_eV": 5.03, "stable_charges": [2, 0, -1, -2, -4], "transition_levels": [{"charges": "+2/0", "above_valence_band_eV": 0.97, "below_conduction_band_eV": 4.05}, {"charges": "0/-1", "above_valence_band_eV": 1.84, "below_conduction_band_eV": 3.19}, {"charges": "-1/-2", "above_valence_band_eV": 3.31, "below_conduction_band_eV": 1.71}, {"charges": "-2/-4", "above_valence_band_eV": 4.71, "below_conduction_band_eV": 0.31}]}, "structure": {"cell": {"a": 5.11, "c": 5.848}, "sites": [["Ba", "1a", 0, 0, 0], ["Ge", "1d", "1/3", "2/3", 0.5], ["Te", "1f", "2/3", "1/3", 0.5], ["O", "6l", 0.0039, 0.3885, 0.6856]], "relaxed_in": "r²SCAN", "starting_structure": "a calculated one, made by putting other elements into a structure from the Materials Project or the Crystallography Open Database and relaxing it with the learned potential PET-OMat"}, "ground_state": {"method": "r²SCAN", "program": "our DFT code", "energy_above_hull_meV_per_atom": 0, "magnetic_order": "none"}, "notes_on_the_results": {"notes": ["As the Fermi level rises through the gap, the defect's charge goes from +2 to 0, then −1, then −2, then −4. (+2/0) lies 0.97 eV above the valence-band top and 4.05 eV below the conduction-band bottom. It takes more than one electron at once (negative U), and there the charge +1 lies 0.18 eV higher. (0/−1) lies 1.84 eV above the valence-band top and 3.19 eV below the conduction-band bottom. (−1/−2) lies 3.31 eV above the valence-band top and 1.71 eV below the conduction-band bottom. (−2/−4) lies 4.71 eV above the valence-band top and 0.31 eV below the conduction-band bottom. It takes more than one electron at once (negative U), and there the charge −3 lies 0.26 eV higher.", "Counting from the valence-band top, the study from r²SCAN's energies, in the same gap, has (+2/+1) at 0.79 eV; (+1/0) at 0.90 eV; (0/−1) at 2.46 eV; (−1/−2) at 3.90 eV; (−2/−4) at 4.79 eV.", "At a charge of 0, it has 6 O at 1.81 to 1.85 Å, where Te had 6 O at 1.93 Å. At a charge of −1, with one unpaired electron and 81% of the atoms' spin on one Cr, it has 6 O at 1.87 Å, where Te had 6 O at 1.93 Å. At a charge of −2, with two unpaired electrons and 93% of the atoms' spin on one Cr, it has 6 O at 1.87 to 1.98 Å, where Te had 6 O at 1.93 Å. At a charge of +2, it has 6 O at 1.70 to 1.94 Å, where Te had 6 O at 1.93 Å, and lies 0.4 Å off the site, and two O have formed a bond of 1.50 Å. At a charge of −4, with two unpaired electrons and 93% of the atoms' spin on one Cr, it has 6 O at 1.86 to 1.97 Å, where Te had 6 O at 1.93 Å.", "At a charge of +1, HSE06 leaves a force of 1.5 eV/Å, net of any in the perfect cell, on an atom of a localised state that misses being stable by 0.18 eV, so that state might gain up to some tenths of an eV by relaxing.", "At a charge of −3 and −4 at least one starting structure didn't settle, or rearranged the whole cell, and is left out. Where Cr has a partly filled d or f shell, its levels are less sure, since its structures and spins come from semilocal functionals, and a hybrid too can misplace such a shell.", "In the study in r²SCAN, the last hole at a charge of +2 is bound hardly more deeply, if at all, than one that traps itself in the perfect crystal, which gains 0.95 eV with its self-interaction avoided. So it may belong or pass to the host, and that charge may not be stable. In the study in r²SCAN, the last electron at a charge of −4 is bound hardly more deeply, if at all, than one that traps itself in the perfect crystal, which gains 0.48 eV with its self-interaction avoided. So it may belong or pass to the host, and that charge may not be stable. HSE06 often makes so wide a gap too narrow, by a few tenths of an eV or, in the widest, by over 2 eV, so levels may lie further from one edge or both than is given, and one just inside the true gap may be missed.", "Another form of this crystal is 3 meV per atom lower, so this one may be unstable to a distortion that this supercell can't hold."]}, "run_times": {"this_property": ["Our DFT code, r²SCAN single point (9 atoms, 81 k-points): 8 s on 4 vCPUs (Intel Xeon).", "Our DFT code, HSE06 single point with band energies (9 atoms, 4×4×4 k-mesh, bands at 1 k-point): 23 s on 16 vCPUs (AMD EPYC).", "Our DFT code, r²SCAN single point with band energies (9 atoms, 180 k-points, bands at 4 k-points): 15 s on 4 vCPUs (AMD EPYC).", "Our DFT code, r²SCAN DFPT Γ-point phonons, permittivity and Born charges with their ground state (9 atoms, 81 k-points, further k-points of its own for the field's response): 20 s on 16 vCPUs (AMD EPYC).", "pydefect, finite-size charge corrections, 43 runs: 2 to 3 s each on 4 vCPUs, summing to 1.7 min.", "Its runs, timed or not, include those on the perfect crystal, and the semilocal search for the defect's structures."]}}